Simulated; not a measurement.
{"formula": "Sr6Rh2NI3", "space_group": "C2/m", "property": "Bader charges", "method": {"name": "r²SCAN+rVV10, with Bader's analysis of the density", "program": "our DFT code", "known_error": "In our tests on over 100 crystals, our DFT code's and VASP's mean charges of an element differed by 0.01 e in the median, and by about 0.3 e at most, in perchlorates, where our DFT code's match a calculation with all the electrons."}, "notes": ["A Bader charge is not an oxidation state: in a salt it's usually smaller, and in an alloy it also counts how the atoms share the space.", "Our own script averages the atoms' charges, and gives any maximum of the density on a bond between two like atoms of a non-metal or metalloid to those atoms.", "The values leave out spin–orbit coupling."], "caution": "The crystal's structure or ground state is in some doubt; see the notes after the results.", "values": {"mean_charges_e": {"Sr": 1.34, "Rh": -1.79, "N": -1.97, "I": -0.84}, "mean_basin_volumes_Å3": {"Sr": 20.3, "Rh": 39.2, "N": 23.9, "I": 47.2}}, "structure": {"cell": {"a": 7.346, "b": 12.702, "c": 8.208, "beta": 107.31}, "sites": [["Sr", "4i", 0.2438, 0, 0.8135], ["Sr", "8j", 0.2146, 0.153, 0.1843], ["Rh", "4g", 0, 0.3339, 0], ["N", "2a", 0, 0, 0], ["I", "2d", 0, 0.5, 0.5], ["I", "4h", 0, 0.1705, 0.5]], "relaxed_in": "r²SCAN+rVV10", "starting_structure": "a calculated one from the Alexandria database"}, "ground_state": {"method": "r²SCAN+rVV10", "program": "our DFT code", "energy_above_hull_meV_per_atom": 47, "magnetic_order": "none"}, "notes_on_the_results": {"notes": ["The remaining notes are on the crystal's structure and ground state.", "In our tests on compounds of Rh, Ir, Pd, Pt or Au with oxygen or a halogen, so narrow a gap in r²SCAN+rVV10 was typically 45 to 65% narrower than HSE06's, which may itself be too wide."]}, "run_times": {"this_property": ["Our DFT code, r²SCAN+rVV10 single point with Bader charges (12 atoms, 5×5×5 k-mesh): 18 s on 16 vCPUs (Intel Xeon)."]}}